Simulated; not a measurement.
{"formula": "LaMnNiSi2", "space_group": "I-4m2", "property": "magnetocrystalline anisotropy and orbital moments", "method": {"name": "r²SCAN with spin–orbit coupling, in the projected form, by second variation, summed by tetrahedra", "program": "dft", "known_error": "On 20 ferromagnetic metals in our tests, given their measured structures and orders, it had the measured easy direction for 16 and the anisotropy constant within a factor of two for 10, but another order can reverse its sign. r²SCAN has no unique form for spins that can tilt. On 60 random magnets with small cells, in the DFT code but with smearing, older PAW data and coarser k-meshes, the spin–orbit part in its multicollinear form, which we trust less, differed from the projected form's by a median of 21%, and had the other sign for 6. In the projected form, second variation came within 10% of self-consistent runs for 56 of the 58 of those that had both."}, "notes": ["These values belong to the calculated collinear order, which may well not be the real one, and another order would have others.", "The anisotropy is for 0 K, and includes the dipolar energy. We haven't tested the orbital moments against measurements.", "The remaining notes are on the crystal's structure and ground state.", "r²SCAN can give a metal moments that are too large, or that the real one lacks, and can choose the wrong order."], "values": {"anisotropy_constant_MJ_per_m3": -0.57, "anisotropy_energy_meV_per_magnetic_atom": -0.31, "easy_plane_at_right_angles_to": "c", "direction_is_clear_of_the_k_point_error": true, "field_that_turns_it_out_of_the_plane_T": 2.7, "spin_magnetisation_T": 0.54, "orbital_moments_μB": {"spins along c": {"La": -0.004, "Mn": 0.007, "Ni": 0.022}, "spins along a": {"La": 0.0, "Mn": 0.013, "Ni": 0.023}}}, "structure": {"cell": {"a": 4.142, "c": 10.095}, "sites": [["La", "2a", 0, 0, 0], ["Mn", "2c", 0, 0.5, 0.25], ["Ni", "2d", 0, 0.5, 0.75], ["Si", "4e", 0, 0, 0.3759]], "relaxed_in": "r²SCAN", "starting_structure": "a calculated one from the Open Quantum Materials Database"}, "ground_state": {"method": "r²SCAN", "program": "dft", "energy_above_hull_meV_per_atom": 12, "magnetic_order": "ferromagnetic"}, "notes_on_the_results": {"notes": ["Spin–orbit coupling is added to the collinear state by second variation. In r²SCAN the spin moments within atomic spheres are La 0.04, Mn 3.49, Ni 0.30, Si −0.05 μB. The magnetic atoms are taken to be those of Mn.", "The spins lie in the plane at right angles to c. Along c they cost 0.308 meV per magnetic atom more, so K = −0.57 MJ/m³, to within about 0.01 from the k-points and how they are summed.", "In meV per magnetic atom, the energy along a less that along c is made of −0.277 from spin–orbit coupling in second variation with smearing, −0.010 from removing the smearing and −0.021 from the dipolar fields between the atoms (without a sample's shape). Half the change in each element's spin–orbit energy is La −0.102, Mn −0.055, Ni −0.118, Si +0.003. That splits what two elements cause together equally between them, and would add up to the first part if second order were exact.", "Orbital moments are means over a site's atoms, projected on orthogonalised (Löwdin) atomic orbitals, in second variation, and positive where parallel to the atom's spin.", "As a magnet it has no easy axis, and so no magnetic hardness.", "The dipolar part is summed over the spin density of the run without spin–orbit coupling. It leaves out each atom's field on itself, taking an atom to be all the points that lie nearest to it. With touching spheres as the atoms, it would be −0.017 meV per magnetic atom, in place of −0.021.", "In its projected form, r²SCAN sees the spin density only along the direction that is being tested, so a tilt of the spins away from that direction has no exchange field.", "The finest k-mesh has 4,096 points. The directions' energies are summed on it by tetrahedra, which have no smearing but converge more slowly with the k-mesh. The density, the spin and orbital moments and the elements' shares have a Gaussian smearing of 0.1 eV. The PAW data and the cutoff, of 528 eV, are the defaults of the DFT code."]}, "run_times": {"this_property": ["r²SCAN single point (5 atoms, 512 k-points, spin-polarised): 18 s on 4 vCPUs (Intel Xeon).", "NumPy and SciPy, dipolar sum over the spin density: 5 s on 4 vCPUs (Intel Xeon).", "r²SCAN single point with force-theorem magnetic anisotropy, continued from the converged state, 2 runs (5 atoms, 512 k-points, spin-polarised): 45 s and 2.5 min (4,096-point k-mesh for the non-self-consistent bands) on 4 vCPUs (Intel Xeon).", "Together these used 15 vCPU-minutes."]}}